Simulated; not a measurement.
{"formula": "Hf2Zr3Sb3", "space_group": "P6_3/mcm", "property": "a calculation that gave no result", "of": {"calculation": "magnetocrystalline anisotropy", "settings": {"functional": "r2SCAN", "self-consistent": false}}, "method": {"name": "magnetocrystalline anisotropy, for the crystal as relaxed in r²SCAN", "program": "dft"}, "caution": "The crystal's structure or ground state is in some doubt; see the notes after the results.", "structure": {"cell": {"a": 8.465, "c": 5.731}, "sites": [["Hf", "4d", "1/3", "2/3", 0], ["Zr", "6g", 0.2555, 0, 0.25], ["Sb", "6g", 0.6125, 0, 0.25]], "relaxed_in": "r²SCAN", "starting_structure": "a calculated one from the Alexandria database"}, "ground_state": {"method": "r²SCAN", "program": "dft", "energy_above_hull_meV_per_atom": 41, "magnetic_order": "ferromagnetic", "kind_of_order_is_decided_in_this_method": false}, "notes_on_the_results": {"notes": ["The anisotropy is not settled, since the spins' response to spin–orbit coupling could not be solved.", "The remaining notes are on the crystal's structure and ground state.", "The magnetic order is undecided, since the lowest states are too close to rank with confidence. DFT often gives a metal weak moments that the real one lacks, so this one's may not be real."]}, "run_times": {"this_calculation": ["r²SCAN single point with force-theorem magnetic anisotropy, stopped by an error (16 atoms, 175 k-points, spin-polarised): 50 s on 16 vCPUs (AMD EPYC)."]}}